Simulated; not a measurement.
{"formula": "CaCu3Ga2Ru2O12", "space_group": "C2/m", "property": "magnetic ground state among collinear orders", "method": {"name": "r²SCAN", "program": "dft", "known_error": "On insulators without a U in our tests, it told rightly whether a magnet has a net moment or is an antiferromagnet in 124 of 135, missed measured ordered moments by 0.4 μB on average, and gave an order to 9 of 22 that really have none. Its competing phases and elements may have used one too. Put on one zero, their energies agreed within 0.13 meV per atom in nine of ten, but about one magnetic run in fifty ended in another state."}, "notes": ["The moments are spins alone, and a site's is that within a sphere whose radius is about 0.4 of its atom's shortest bond. That holds only a third to three quarters of a 4d or 5d ion's spin.", "A label such as Cu1 counts that element's sites, in the structure's order.", "r²SCAN binds monovalent Cu in oxides too weakly against divalent Cu and the metal, by about 0.1 eV for each Cu atom in our test against measurement. So it makes Cu₂O unstable against CuO and Cu, though the real one is stable."], "caution": "Some of these results are doubtful; see the notes after them.", "structure": {"cell": {"a": 10.428, "b": 7.316, "c": 7.384, "beta": 134.8}, "sites": [["Ca", "2a", 0, 0, 0], ["Cu", "2b", 0, 0.5, 0], ["Cu", "2c", 0, 0, 0.5], ["Cu", "2d", 0, 0.5, 0.5], ["Ga", "4f", 0.25, 0.25, 0.5], ["Ru", "4e", 0.25, 0.25, 0], ["O", "4i", 0.1751, 0, 0.4802], ["O", "4i", 0.1735, 0, 0.8677], ["O", "8j", 0.0039, 0.3072, 0.8299], ["O", "8j", 0.1922, 0.3238, 0.696]], "relaxed_in": "r²SCAN", "starting_structure": "a calculated one from the Materials Project"}, "values": {"magnetic_order": "ferrimagnetic", "kind_of_order_is_decided_in_this_method": true, "net_moment_μB_per_formula_unit": 3.0, "magnetisation_T": 0.17, "site_moments_μB": {"Cu1": -0.41, "Cu2": -0.51, "Cu3": -0.48, "Ru": 1.32, "O2": 0.1, "O3": 0.07, "O4": 0.08}, "list_of_orders": [{"order": "the ground state's order (spins opposed in all of the Cu2–Ru pairs at 3.20 Å, none of the Cu2–Cu3 pairs at 3.66 Å, none of the Ru–Ru pairs at 3.66 Å and none of the Cu2–Cu3 pairs at 5.21 Å)", "energy_meV_per_magnetic_atom": 0}, {"order": "spins opposed in all of the Cu2–Ru pairs at 3.20 Å, none of the Cu2–Cu3 pairs at 3.66 Å, none of the Ru–Ru pairs at 3.66 Å and all of the Cu2–Cu3 pairs at 5.21 Å", "energy_meV_per_magnetic_atom": 39}, {"order": "spins opposed in all of the Cu2–Ru pairs at 3.20 Å, none of the Cu2–Cu3 pairs at 3.66 Å, none of the Ru–Ru pairs at 3.66 Å and all of the Cu2–Cu3 pairs at 5.21 Å (0.5 μB on only 2/3 of the Cu)", "energy_meV_per_magnetic_atom": 42}]}, "ground_state": {"method": "r²SCAN", "program": "dft", "energy_above_hull_meV_per_atom": 7}, "notes_on_the_results": {"notes": ["By their coarse meshes of k-points, the list's energies can be several meV off.", "Another structure of this formula, one from the Materials Project in space group Pn-3, lies 7 meV per atom below the crystal.", "Spins are opposed in all of the Cu2–Ru pairs at 3.20 Å and in none of the Ru–Ru pairs at 3.66 Å.", "This is the lowest state found from 34 collinear starts. The list's distances and energies, per magnetic atom, are from rougher runs with fewer k-points, on the structure relaxed from parallel spins. Some spins of a parallel start turned over by themselves, so there is no relaxed parallel state to compare with. The list leaves out further states, from +78 up. The atoms that count as magnetic here are 1/3 of the Cu and all of the Ru.", "Without a U, the gap in r²SCAN of a compound with moments on an open d shell can be several times too narrow.", "The ground state leaves out spin–orbit coupling, which is strong on Ru, and can change or remove the moments, and with them the order and any gap."]}}